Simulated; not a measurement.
{"formula": "Ta4MnCo", "space_group": "I422", "property": "electric field gradients and quadrupole couplings", "method": {"name": "r²SCAN", "program": "dft", "known_error": "In our tests on 74 crystals, none a known magnet or with a U, 83 quadrupole couplings lay typically 10% from the measured ones, but small ones can be far off, and in four salts with nearly degenerate d orbitals Fe's Mössbauer splittings were mostly 1.6 to 3 times too large."}, "notes": ["The gradients are for atoms at rest. Vzz is the tensor's principal value of largest size. A coupling is the size of eQVzz/h, for the isotope's tabulated quadrupole moment Q (Stone, IAEA, INDC(NDS)-0833, 2021).", "Spin–orbit coupling is left out, which can move the gradients at and beside Ta. In our tests it moved some heavy elements' by next to nothing, and Bi's in Bi₂Se₃ by over half.", "The gradients are those of the magnetic state, whose order, uneven filling of the orbitals or slight distortion can give a site a gradient or an asymmetry that the structure's symmetry forbids. Where it makes a site's atoms differ, the largest is given. An NQR line leaves out the hyperfine field of that order, which would split it.", "The remaining notes are on the crystal's structure and ground state.", "r²SCAN puts the magnetic metals Cr, Fe and Co too low in energy beside many of their compounds, so one that has been made can seem unstable, most of all where that element is among its competing phases.", "r²SCAN can give a metal moments that are too large, or that the real one lacks, and can choose the wrong order."], "caution": "Some of these results are doubtful; see the notes after them.", "structure": {"cell": {"a": 6.18, "c": 4.965}, "sites": [["Ta", "8j", 0.3392, 0.8392, 0.25], ["Mn", "2a", 0, 0, 0], ["Co", "2b", 0, 0, 0.5]], "relaxed_in": "r²SCAN", "starting_structure": "a calculated one from the Alexandria database"}, "values": {"sites": {"Ta": {"Vzz_1e21_V_per_m2": 9.39, "asymmetry": 0.18, "isotope": "181Ta", "quadrupole_coupling_size_MHz": 720, "highest_NQR_line_MHz": 154}, "Mn": {"Vzz_1e21_V_per_m2": -1.13, "asymmetry": 0.0, "isotope": "55Mn", "quadrupole_coupling_size_MHz": 9.03, "highest_NQR_line_MHz": 2.71}, "Co": {"Vzz_1e21_V_per_m2": 1.02, "asymmetry": 0.0, "Vzz_axis": "along c (towards a neighbouring Mn)", "isotope": "59Co", "quadrupole_coupling_size_MHz": 10.4, "highest_NQR_line_MHz": 2.23}}}, "ground_state": {"method": "r²SCAN", "program": "dft", "energy_above_hull_meV_per_atom": 81, "magnetic_order": "ferromagnetic"}, "notes_on_the_results": {"notes": ["By Löwdin's projections, Co's d orbitals hold 7.81 electrons, and dxy + dx²−y² − (dxz + dyz)/2 − dz² is +0.08, with z along the axis of Vzz. These counts move charge from anions to cations, so they compare only between sites with like neighbours, and to about 0.03 electron. A positive imbalance makes Vzz more positive, but uneven p orbitals, which aren't counted, often outweigh it.", "At Ta and Mn, a coarser mesh of k-points may change the gradient by up to a quarter, or by 0.04 × 10²¹ V/m² where it is small."]}, "run_times": {"this_property": ["r²SCAN single point with electric field gradients, 2 runs (6 atoms, spin-polarised): 67 s (13×13×13 k-mesh) and 83 s (17×17×17 k-mesh) on 16 vCPUs.", "r²SCAN single point (6 atoms, 1,280 k-points, spin-polarised): 2.1 min on 4 vCPUs (Intel Xeon).", "Together these used 48 vCPU-minutes."]}}